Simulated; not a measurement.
{"property": "migration barrier, by several methods", "host": "In2O3", "host_structure": "bixbyite", "defect": "interstitial La", "charge": 3, "unpaired_electrons": 0, "definition": "The highest point of the lowest path that was found on which the guest can travel without end in at least one direction, counted from the defect's lowest form (a form is a relaxed local minimum), at a fixed charge and spin. As for diffusion in equilibrium, the path needn't pass through that form, though a guest that starts there has to get out of it first. The guest may take a host atom's site while that atom stays beside it (within 3.3 Å for the lowest form, unless the path has a lower one, and about 4.7 Å on the way, or 0.3 Å more in the larger cell). It leaves out the energy to form the defect, and any trapping at others. That path is r²SCAN's, for travel in all three dimensions. Only this charge was tried. It needn't be the stable one at a given Fermi level.", "in_every_method": "The structures are r²SCAN's, in fixed supercells on the host's r²SCAN lattice, and the other methods' values are at those. A method shares the doubts of those that it builds on. There is no zero-point, thermal or spin–orbit term, and the two functionals have no added dispersion term. The values are for supercells with no spin polarisation, and a state with opposite moments on two parts of the defect can be lower. A charged cell has a uniform background, and no correction, which would nearly cancel in a barrier.", "check_against_measurements": "The only measured barriers of interstitials in oxides were of H, Li and He in TiO₂, SnO₂ and In₂O₃. The methods agreed far better with each other than with those. The search can miss a lower form or path, which no later method would mend, and a measured barrier can include trapping or be along a harder direction.", "methods": [{"method": "r²SCAN", "program": "dft", "how": "Plane-wave PAW DFT, on the host's r²SCAN lattice, with the supercell fixed and all atoms free. Forms were relaxed from many starts and joined by climbing-image elastic bands, in r²SCAN at 420 eV, in 80 sites with one mean-value k-point. The search then went on from its low forms and hops in 320 sites with one mean-value k-point. In all it took 191 relaxations and 149 bands in r²SCAN. r²SCAN's barrier is from single points on the deciding structures, at 520 eV with 2×2×2 k-points. Those runs were made earlier, and aren't among the times below.", "known_error": "It missed 5 measured barriers in oxides by 0.42 eV on average (at worst 1.16 too low).", "barrier_eV": 2.27}, {"method": "HSE06", "program": "dft", "how": "r²SCAN's value, plus the change from r²SCAN to HSE06 in self-consistent single points, in 80 sites at 520 eV with one mean-value k-point.", "known_error": "It missed 5 measured barriers in oxides by 0.44 eV on average (at worst 1.17 too low).", "barrier_eV": 2.11}, {"method": "RPA+ on r²SCAN's orbitals", "program": "dft", "how": "r²SCAN's value, plus the change from r²SCAN to exact exchange with random-phase correlation and a local short-range correction, evaluated once on r²SCAN's orbitals. That is for the whole cell of 80 sites at 500 eV, without the cores' correlation, at the one k-point (½, ½, 0).", "known_error": "It missed 5 measured barriers in oxides by 0.47 eV on average (at worst 1.16 too low). Another k-point moved its change by up to 0.24 eV in a test with a small gap, and by 0.03 or less in four others.", "barrier_eV": 2.35, "each_run_with_its_scf": ["20.5 minutes on 32 vCPUs, with 21 GiB", "20.7 minutes on 32 vCPUs, with 21 GiB"]}, {"method": "RPA+ on HSE06's orbitals", "program": "dft", "how": "HSE06's value, plus the change from HSE06 to exact exchange with random-phase correlation and a local short-range correction, evaluated once on HSE06's orbitals. That is for the whole cell of 80 sites at 500 eV, without the cores' correlation, at the one k-point (½, ½, 0).", "known_error": "It missed 5 measured barriers in oxides by 0.47 eV on average (at worst 1.16 too low). Other k-points moved its change by up to 0.05 eV in five hops in Si and Ge.", "barrier_eV": 2.33, "each_run_with_its_scf": ["25.0 minutes on 32 vCPUs, with 27 GiB", "25.8 minutes on 32 vCPUs, with 27 GiB"]}, {"method": "CCSD(T) embedded in RPA+", "program": "dft", "how": "The value in RPA+ on HSE06's orbitals, plus the change when coupled cluster with singles, doubles and perturbative triples replaces it for a region around the defect, in the same cell and at the same k-point. It keeps about 8 to 11 virtual natural orbitals for each occupied one, with an MP2 correction for more. The rest of the crystal stays in RPA+.", "known_error": "It missed 5 measured barriers in oxides by 0.46 eV on average (at worst 1.13 too low). A larger region or more virtual orbitals moved it by up to 0.03 eV in five simple closed-shell hops.", "why_null": "It wasn't run, since a region of whole shells, with all the nearest neighbours of the atoms that change, would have over about 48 occupied orbitals, the limit that was set for these machines' memory.", "barrier_eV": null}], "structures": {"about": "r²SCAN's places in the smaller cell, in Å, of the atoms near the change, at the minimum and then at the saddle, where like atoms are paired by nearness. The saddle needn't lie beside the minimum, so the arrows needn't show a single hop, and an atom's periodic image may be nearer to the guest than the place that is shown.", "unit_cell_ang": [[10.157, 0.0, 0.0], [0.0, 10.157, 0.0], [0.0, 0.0, 10.157]], "supercell_ang": [[0.0, 10.157, 0.0], [10.157, 0.0, 0.0], [0.0, 0.0, -10.157]], "atoms": ["La 0.00 0.00 0.00 → 0.67 -0.25 0.66", "O 0.95 1.89 0.85 → 0.45 1.92 0.32", "In -1.78 1.78 -1.78 → -1.11 1.45 -1.21", "In 1.97 0.76 2.36 → 1.94 0.69 3.40", "O 3.07 -0.75 3.43 → 3.18 -0.91 3.57", "O 0.67 2.11 3.55 → 0.59 2.21 3.48", "O 0.33 1.97 -2.02 → 0.42 2.11 -2.39", "O -1.97 2.01 0.33 → -2.18 2.19 0.37", "O -2.01 -0.33 -1.97 → -2.04 -0.23 -1.98", "O 3.50 2.05 3.05 → 3.50 2.04 3.07", "In 1.58 3.26 -0.68 → 1.59 3.33 -0.79", "In -0.61 2.94 1.93 → -0.70 2.98 1.85", "O 2.79 -0.27 0.61 → 2.96 -0.37 0.63", "O 0.27 -0.61 2.79 → 0.28 -0.69 3.00", "O -1.89 -0.86 0.95 → -1.67 -0.76 0.89", "O 0.86 -0.95 -1.89 → 0.79 -0.77 -1.72", "O -1.96 4.07 -1.63 → -1.96 4.21 -1.63", "O -4.07 1.63 -1.96 → -4.31 1.63 -1.99", "O -1.63 1.96 -4.08 → -1.69 2.02 -4.28", "O 3.02 1.64 5.76 → 2.94 1.57 5.58", "O 0.61 -2.79 0.27 → 0.67 -2.82 0.30", "O 0.74 -0.30 5.66 → 0.80 -0.27 5.58", "O 0.30 4.50 0.74 → 0.31 4.53 0.77", "In -3.34 0.49 -3.68 → -3.25 0.65 -3.54", "In -0.49 3.68 -3.34 → -0.65 3.67 -3.33", "In -3.68 3.34 -0.49 → -3.68 3.26 -0.66", "In 4.41 0.67 4.41 → 4.61 0.71 4.41", "In 2.27 3.23 4.43 → 2.25 3.37 4.40", "In 2.36 -1.97 -0.76 → 2.40 -2.04 -0.87", "In 1.53 -1.87 4.37 → 1.52 -2.03 4.44", "In -0.68 0.65 4.39 → -0.84 0.66 4.44", "In -0.76 -2.36 1.97 → -0.85 -2.43 1.99"]}, "run_times": ["r²SCAN single point, in the DFT code, 2 runs (81 atoms): 10 s each on 16 vCPUs (AMD EPYC).", "HSE06 single point, in the DFT code, 2 runs (81 atoms): 43 to 44 s each on 16 vCPUs (AMD EPYC).", "RPA+ single point on r²SCAN's orbitals, in the DFT code, 2 runs (81 atoms): 1,229 to 1,244 s each on 32 vCPUs (AMD EPYC).", "RPA+ single point on HSE06's orbitals, in the DFT code, 2 runs (81 atoms): 1,500 to 1,547 s each on 32 vCPUs (AMD EPYC)."]}